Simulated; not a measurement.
{"formula": "Zr4ZnSb", "space_group": "P4/mcc", "property": "relaxed structure and formation energy", "method": {"name": "r²SCAN", "program": "dft", "known_error": "On alloys and other crystals with few anions or none in our tests, it missed measured formation enthalpies by 0.05 eV per atom and volumes by 1.5% on average. Its competing phases and elements may have used any of our builds. Put on one zero, their energies agreed within 0.13 meV per atom in nine of ten, but about one magnetic run in fifty ended in another state."}, "notes": ["A learned potential took the relaxation's first steps, and DFT finished it. No distortion of lower symmetry was looked for, except any that an order of spins or orbitals brings, so the crystal may be unstable against one.", "The values with spin–orbit coupling rest on a further run, with no atom moved. All the others leave it out.", "The hull is built from a list of measured and predicted phases of these elements, in the same method. Most of those were relaxed by a learned potential and then loosely by DFT, which in a few left the potential's cell as it was.", "In our tests the cohesive energies of 22 transition metals missed by 0.4 eV per atom on average, and a compound carries its elements' errors in proportion.", "The states at the Fermi level are averaged over about 0.1 eV.", "The formation energy is relative to ω-Zr (lower in r²SCAN than its usual form), hcp Zn and rhombohedral Sb.", "Our list of phases has no other structure of this formula, so none was compared."], "structure": {"cell": {"a": 6.724, "c": 5.689}, "sites": [["Zr", "8m", 0.1432, 0.3395, 0], ["Zn", "2a", 0, 0, 0.25], ["Sb", "2c", 0.5, 0.5, 0.25]], "relaxed_in": "r²SCAN", "before_relaxation": {"source": "a calculated one from the Alexandria database", "space_group": "P4/mcc", "cell": {"a": 6.73, "c": 5.741}, "sites": [["Zr", "8m", 0.1435, 0.339, 0], ["Zn", "2a", 0, 0, 0.25], ["Sb", "2c", 0.5, 0.5, 0.25]]}}, "values": {"formation_energy_eV_per_atom": -0.417, "energy_above_hull_meV_per_atom": 102, "cohesive_energy_eV_per_atom": 4.88, "band_gap_eV": 0.0, "states_at_fermi_level_per_eV_per_atom": 0.84, "unenhanced_sommerfeld_coefficient_mJ_per_K2_per_mol_of_atoms": 1.97, "density_g_per_cm3": 7.13, "volume_Å3_per_atom": 21.43, "magnetic_order": "none", "formation_energy_with_spin_orbit_eV_per_atom": -0.417, "band_gap_with_spin_orbit_eV": 0.0, "states_at_fermi_level_with_spin_orbit_per_eV_per_atom": 0.84, "dimensions_of_bonding": 3, "is_polar": false, "nearest_neighbours_Å": {"Sb–Sb": 2.84, "Zn–Zn": 2.84, "Zr–Zn": 2.86}, "neighbours": {"Zr": "2 Zn at 2.86 Å, 11 Zr (1 at 2.89 and 10 at 3.40 to 3.72 Å) and 2 Sb at 2.99 Å", "Zn": "2 Zn at 2.84 Å and 8 Zr at 2.86 Å", "Sb": "2 Sb at 2.84 Å and 8 Zr at 2.99 Å"}, "lowest_mixture_of_other_formulas": [{"formula": "Zr6ZnSb2", "space_group": "P-62m", "share_of_atoms": 0.75, "formation_energy_eV_per_atom": -0.619, "structure_is_from": "OQMD"}, {"formula": "ZrZn", "space_group": "Pm-3m", "share_of_atoms": 0.167, "formation_energy_eV_per_atom": -0.322, "structure_is_from": "the Materials Project"}, {"formula": "Zr", "share_of_atoms": 0.083}], "energy_above_that_mixture_meV_per_atom": 102}, "notes_on_the_results": {"notes": ["No lower state came from starting with parallel or opposed spins."]}, "run_times": {"relaxation_and_ground_state": ["The learned potential PET-MAD, first guess at the structure, which DFT may not use (12 atoms): 14 s on 4 vCPUs (Intel Xeon).", "r²SCAN single point, 10 runs (12 atoms): from 18 s (128 k-points, light settings) to 62 s (128 k-points, spin-polarised, light settings) on 4 vCPUs (Intel Xeon), summing to 6.0 min.", "r²SCAN single point, 2 runs (24 atoms, 64 k-points, spin-polarised, light settings): 5 to 17 s each on 16 vCPUs.", "r²SCAN relaxation, 2 runs (12 atoms): 7 s (360 k-points, 3 steps) and 18 s (144 k-points, 6 steps) on 16 vCPUs.", "r²SCAN single point with band energies (12 atoms, 160 k-points, bands at 108 k-points): 9 s on 16 vCPUs (Intel Xeon).", "r²SCAN single point with density of states (12 atoms, 5×5×5 k-mesh, 10×10×10 k-mesh for the density of states): 20 s on 16 vCPUs (Intel Xeon).", "r²SCAN+SOC single point with density of states (12 atoms, 5×5×5 k-mesh, 10×10×10 k-mesh for the density of states): 38 s on 16 vCPUs (Intel Xeon).", "Together these used 55 vCPU-minutes."]}}